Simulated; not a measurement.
{"material": "CuGa₂ on InGaP₂(001)", "family": "metallic compounds on III–V and II–VI semiconductors", "design": {"semiconductor": "InGaP2", "face": "(001)", "contact": "CuGa2"}, "name": "CuGa₂ on InGaP₂(001)", "semiconductor": "InGaP2", "semiconductor_face": "(001)", "contact": "CuGa2", "contact_structure": "relaxed from COD 1524302", "contact_space_group": "P4/mmm", "spin": "none, so any magnetic order is left out", "terminating_element": null, "segregated_element": null, "method": "Periodic cells of alternating semiconductor and contact, each with two interfaces and its own orientation of the contact, which takes the strain. The learned potential PET-MAD chose each cell's endings and arrangement. Our DFT code then relaxed all but the semiconductor's middle in r²SCAN (PAW, 480 eV). A barrier joins r²SCAN's Fermi level to the bulk's HSE06 band edges through the electrostatic potential in that middle, with spin–orbit coupling in the valence edge. It and the interface energy are means of the cell's two interfaces. The interface energy is against the bulk semiconductor and the strained contact, whose strain energy is the learned potential's, at the chemical potentials given, which are in the middle of any range that is left free, and against the pure element for any added atoms. That with no reservoir has each cell at the potentials that favour it least, of those that the two crystals allow with the difference between the two mixed elements held as given. A relaxation has settled once its forces are under 0.12 eV/Å and the next step promises under 0.03 eV, or once they are under 0.35 eV/Å and two steps have gained under 0.03 eV.", "check_against_measurements": {"summary": "This method failed its comparison with measurements on such contacts. Against 47 published barriers of cleanly laid contacts on III–V crystals, nearly all pure metals and two on an antimony-covered face, it was 0.30 eV off (root mean square), and 0.19 eV too low on average. The difference between two contacts on one crystal was 0.22 eV off, which is worse than the 0.17 eV of predicting none, though the difference between two semiconductors under one metal did beat that. These compounds, the ordered alloys and interface energies are unchecked. So these values are this method's, and aren't known to be a real contact's.", "properties": {}}, "notes": ["every interface is clean and at 0 K; the search lets the outer 3 to 4 Å of each crystal mix, which for a reactive metal can take up most or all of the contact, as that may be only 11 Å thick", "the search is short and can miss the lowest arrangement, and the barriers have no image lowering or band bending", "the k-mesh is shifted to leave out the zone's centre, so states at a band's very edge aren't sampled; a negative barrier means that the Fermi level lies in the band, and its size is rough", "VASP supplied the band edges' small steps from the k-mesh to the true extrema, and the spin–orbit shift", "the two mixed elements' chemical potentials differ as the energies of formation of InP and GaP do, or as nearly as the contact allows", "InGaP₂ is an ordered crystal, which stands for the alloy with equal parts"], "caution": "Some of these results are doubtful; see the notes after them.", "electron_barrier_eV": 0.91, "hole_barrier_eV": 0.82, "hse06_band_gap_eV": 1.73, "interface_energy_J_per_m2": 0.69, "interface_energy_with_no_reservoir_J_per_m2": 0.69, "values_are": "means over the cells", "cells_without_a_result": 0, "barrier_standard_error_eV": 0.08, "barrier_standard_error_is": "from the 0.14 eV by which such a contact's cells usually scatter", "chemical_potentials_against_the_elements_eV": {"In": 0.0, "Ga": -0.12, "P": -0.79, "Cu": 0.0}, "cells": [{"contact_face": "(100)", "contact_strains_percent": [0.5, -1.5], "area_angstrom2": 64.1, "formula": "Cu20Ga48In24P32", "electron_barrier_eV": 0.97, "hole_barrier_eV": 0.76, "interface_energy_J_per_m2": 0.71, "k_mesh": [4, 4, 1], "largest_force_eV_per_angstrom": 0.044, "relaxation_settled": true, "thickest_mixed_layer_angstrom": 0.0, "contact_atoms": 52, "contact_atoms_over_3.6_angstrom_from_the_semiconductors": 29, "structure_from_the_learned_potential": {"lattice_angstrom": [[8.004, 0.0, 0.0], [0.0, 8.004, 0.0], [-1.934, -2.206, 38.658]], "species": ["Cu", "Cu", "Cu", "Cu", "Ga", "Ga", "Ga", "Ga", "Ga", "Ga", "Ga", "Ga", "Cu", "Cu", "Cu", "Cu", "In", "In", "In", "In", "In", "In", "P", "P", "P", "P", "Ga", "Ga", "Ga", "Ga", "P", "P", "P", "P", "In", "In", "In", "In", "P", "P", "P", "P", "Ga", "Ga", "Ga", "Ga", "P", "P", "P", "P", "In", "In", "In", "In", "P", "P", "P", "P", "Ga", "Ga", "Ga", "Ga", "P", "P", "P", "P", "In", "In", "In", "In", "P", "P", "P", "P", "Ga", "Ga", "Ga", "Ga", "P", "P", "P", "P", "In", "In", "In", "In", "In", "In", "Cu", "Cu", "Cu", "Cu", "Ga", "Ga", "Ga", "Ga", "Ga", "Ga", "Ga", "Ga", "Cu", "Cu", "Cu", "Cu", "Ga", "Ga", "Ga", "Ga", "Ga", "Ga", "Ga", "Ga", "Cu", "Cu", "Cu", "Cu", "Ga", "Ga", "Ga", "Ga", "Ga", "Ga", "Ga", "Ga"], "cartesian_positions_angstrom": [[5.995, 8.01, -14.992], [2.006, 4.001, -15.013], [8.001, 6.006, -14.933], [4.002, 1.999, -14.936], [1.832, 1.938, -13.546], [2.167, 6.068, -13.553], [5.844, 5.942, -13.529], [6.153, 2.071, -13.528], [7.937, 3.859, -13.49], [3.933, 7.863, -13.484], [0.059, 0.145, -13.496], [4.07, 4.144, -13.498], [0.016, 6.003, -12.201], [3.98, 2.003, -12.194], [2.003, 4.003, -12.044], [5.999, 8.007, -12.035], [1.978, 8.01, -11.316], [5.992, 4.012, -11.308], [5.961, 1.514, -9.867], [2.052, 2.497, -9.866], [1.95, 5.512, -9.87], [6.044, 6.502, -9.861], [0.003, 2.006, -8.381], [3.996, 6.008, -8.381], [4.006, 2.006, -8.303], [-0.002, 6.006, -8.303], [0.05, 0.018, -7.025], [-0.045, 3.993, -7.023], [3.957, 7.996, -7.024], [4.051, 4.021, -7.025], [6.006, -0.0, -5.743], [6.005, 4.002, -5.688], [2.004, 8.004, -5.688], [2.004, 4.002, -5.742], [6.003, 6.003, -4.164], [6.003, 2.001, -4.164], [2.001, 6.003, -4.164], [2.001, 2.001, -4.164], [8.004, 6.003, -2.616], [0.0, 2.001, -2.616], [4.002, 6.003, -2.616], [4.002, 2.001, -2.616], [0.0, 0.0, -1.308], [0.0, 4.002, -1.308], [4.002, 8.004, -1.308], [4.002, 4.002, -1.308], [6.003, 0.0, 0.0], [6.003, 4.002, 0.0], [2.001, 8.004, 0.0], [2.001, 4.002, 0.0], [6.003, 6.003, 1.549], [6.003, 2.001, 1.549], [2.001, 6.003, 1.549], [2.001, 2.001, 1.549], [8.004, 6.003, 3.098], [0.0, 2.001, 3.098], [4.002, 6.003, 3.098], [4.002, 2.001, 3.098], [0.0, 0.0, 4.406], [0.0, 4.002, 4.406], [4.002, 8.004, 4.406], [4.002, 4.002, 4.406], [6.003, -0.005, 5.718], [6.004, 3.994, 5.703], [2.002, 7.998, 5.71], [2.0, 3.998, 5.708], [5.975, 5.987, 7.26], [2.026, 5.998, 7.264], [1.97, 1.997, 7.261], [6.028, 2.005, 7.269], [8.0, 5.983, 8.768], [3.995, 2.011, 8.769], [4.003, 5.983, 8.856], [8.005, 1.991, 8.863], [4.004, 0.052, 10.091], [7.982, 7.924, 10.117], [0.023, 4.05, 10.136], [3.993, 3.937, 10.153], [2.007, 7.965, 11.383], [6.025, 3.981, 11.428], [5.972, 7.983, 11.449], [2.0, 3.998, 11.511], [1.544, 1.923, 12.955], [6.475, 2.002, 12.98], [5.539, 5.921, 13.001], [2.512, 6.026, 13.012], [7.939, 6.846, 14.17], [3.967, 1.8, 14.474], [0.006, 1.666, 15.115], [4.017, 5.777, 15.158], [5.924, 3.589, 15.28], [2.106, 7.828, 15.361], [0.113, 3.852, 16.418], [6.163, 5.829, 16.466], [1.899, 5.602, 16.569], [4.231, 7.821, 16.615], [3.848, 3.706, 16.635], [2.042, 1.961, 16.69], [5.969, 1.578, 16.734], [7.899, 7.692, 16.791], [6.048, 3.776, 18.037], [2.08, 7.747, 18.057], [4.058, 5.768, 18.043], [0.012, 1.838, 18.156], [6.184, 5.912, 19.429], [4.198, 7.904, 19.426], [0.156, 3.955, 19.434], [2.192, 1.911, 19.468], [7.933, 7.643, 19.505], [5.892, 1.672, 19.54], [1.937, 5.636, 19.471], [3.925, 3.653, 19.457], [4.065, 5.784, 20.89], [2.073, 7.775, 20.87], [6.044, 3.812, 20.904], [0.056, 1.796, 20.887], [6.2, 5.929, 22.318], [4.189, 7.933, 22.273], [0.181, 3.939, 22.266], [2.207, 1.909, 22.301], [7.946, 7.648, 22.294], [5.915, 1.67, 22.342], [1.92, 5.664, 22.327], [3.927, 3.654, 22.305]]}, "structure_relaxed_in_r2scan": {"lattice_angstrom": [[8.004, 0.0, 0.0], [0.0, 8.004, 0.0], [-1.919, -2.211, 38.7]], "species": ["Cu", "Cu", "Cu", "Cu", "Ga", "Ga", "Ga", "Ga", "Ga", "Ga", "Ga", "Ga", "Cu", "Cu", "Cu", "Cu", "In", "In", "In", "In", "In", "In", "P", "P", "P", "P", "Ga", "Ga", "Ga", "Ga", "P", "P", "P", "P", "In", "In", "In", "In", "P", "P", "P", "P", "Ga", "Ga", "Ga", "Ga", "P", "P", "P", "P", "In", "In", "In", "In", "P", "P", "P", "P", "Ga", "Ga", "Ga", "Ga", "P", "P", "P", "P", "In", "In", "In", "In", "P", "P", "P", "P", "Ga", "Ga", "Ga", "Ga", "P", "P", "P", "P", "In", "In", "In", "In", "In", "In", "Cu", "Cu", "Cu", "Cu", "Ga", "Ga", "Ga", "Ga", "Ga", "Ga", "Ga", "Ga", "Cu", "Cu", "Cu", "Cu", "Ga", "Ga", "Ga", "Ga", "Ga", "Ga", "Ga", "Ga", "Cu", "Cu", "Cu", "Cu", "Ga", "Ga", "Ga", "Ga", "Ga", "Ga", "Ga", "Ga"], "cartesian_positions_angstrom": [[5.986, 8.014, -15.034], [1.997, 3.996, -15.068], [7.999, 6.006, -14.945], [4.003, 1.991, -14.938], [1.831, 1.956, -13.561], [2.166, 6.055, -13.596], [5.84, 5.954, -13.568], [6.165, 2.06, -13.571], [7.959, 3.86, -13.498], [3.949, 7.864, -13.491], [0.045, 0.138, -13.516], [4.043, 4.139, -13.524], [0.013, 6.001, -12.195], [3.99, 2.004, -12.18], [2.0, 4.008, -12.029], [6.005, 7.999, -12.026], [1.985, 7.999, -11.42], [5.976, 4.011, -11.424], [5.946, 1.538, -9.887], [2.066, 2.466, -9.887], [1.942, 5.544, -9.881], [6.061, 6.462, -9.875], [0.002, 2.005, -8.395], [4.0, 6.008, -8.384], [4.006, 2.003, -8.296], [0.002, 6.004, -8.291], [0.045, 0.02, -7.026], [-0.042, 3.986, -7.023], [3.96, 7.99, -7.021], [4.048, 4.022, -7.023], [6.006, 0.001, -5.736], [6.005, 4.002, -5.688], [2.002, 8.006, -5.688], [2.003, 4.002, -5.737], [6.003, 6.003, -4.164], [6.003, 2.001, -4.164], [2.001, 6.003, -4.164], [2.001, 2.001, -4.164], [8.004, 6.003, -2.616], [0.0, 2.001, -2.616], [4.002, 6.003, -2.616], [4.002, 2.001, -2.616], [0.0, 0.0, -1.308], [0.0, 4.002, -1.308], [4.002, 8.004, -1.308], [4.002, 4.002, -1.308], [6.003, 0.0, 0.0], [6.003, 4.002, 0.0], [2.001, 8.004, 0.0], [2.001, 4.002, 0.0], [6.003, 6.003, 1.549], [6.003, 2.001, 1.549], [2.001, 6.003, 1.549], [2.001, 2.001, 1.549], [8.004, 6.003, 3.098], [0.0, 2.001, 3.098], [4.002, 6.003, 3.098], [4.002, 2.001, 3.098], [0.0, 0.0, 4.406], [0.0, 4.002, 4.406], [4.002, 8.004, 4.406], [4.002, 4.002, 4.406], [6.002, 0.002, 5.724], [6.003, 3.999, 5.708], [2.0, 8.002, 5.713], [1.998, 4.002, 5.711], [5.972, 5.991, 7.262], [2.025, 6.001, 7.264], [1.965, 2.001, 7.259], [6.029, 2.011, 7.275], [8.001, 5.99, 8.769], [3.988, 2.027, 8.766], [3.998, 5.99, 8.85], [8.007, 2.001, 8.865], [3.995, 0.06, 10.077], [7.975, 7.936, 10.117], [0.024, 4.058, 10.139], [3.988, 3.952, 10.156], [2.004, 7.977, 11.385], [6.022, 3.985, 11.427], [5.955, 7.987, 11.431], [1.999, 4.033, 11.526], [1.564, 1.941, 12.962], [6.438, 2.0, 12.978], [5.56, 5.925, 13.008], [2.482, 6.063, 13.059], [7.899, 6.952, 14.206], [3.974, 1.78, 14.548], [0.009, 1.659, 15.11], [4.041, 5.76, 15.172], [5.91, 3.593, 15.282], [2.132, 7.81, 15.352], [0.11, 3.845, 16.399], [6.184, 5.818, 16.493], [1.89, 5.596, 16.585], [4.256, 7.796, 16.63], [3.836, 3.698, 16.644], [2.026, 1.947, 16.706], [5.984, 1.579, 16.744], [7.901, 7.694, 16.814], [6.042, 3.766, 18.042], [2.086, 7.734, 18.047], [4.069, 5.743, 18.046], [0.012, 1.824, 18.179], [6.194, 5.901, 19.44], [4.207, 7.895, 19.423], [0.162, 3.953, 19.427], [2.193, 1.897, 19.49], [7.932, 7.638, 19.532], [5.893, 1.672, 19.572], [1.945, 5.636, 19.489], [3.916, 3.643, 19.477], [4.072, 5.776, 20.903], [2.082, 7.766, 20.885], [6.048, 3.81, 20.916], [0.064, 1.786, 20.906], [6.217, 5.922, 22.325], [4.2, 7.927, 22.255], [0.194, 3.931, 22.254], [2.225, 1.899, 22.319], [7.954, 7.64, 22.303], [5.91, 1.669, 22.36], [1.918, 5.66, 22.337], [3.931, 3.652, 22.305]]}}, {"contact_face": "(001)", "contact_strains_percent": [0.5, 0.5], "area_angstrom2": 64.1, "formula": "Cu24Ga64In20P32", "electron_barrier_eV": 0.91, "hole_barrier_eV": 0.82, "interface_energy_J_per_m2": 0.69, "k_mesh": [4, 4, 1], "largest_force_eV_per_angstrom": 0.034, "relaxation_settled": true, "thickest_mixed_layer_angstrom": 0.0, "contact_atoms": 72, "contact_atoms_over_3.6_angstrom_from_the_semiconductors": 56, "structure_from_the_learned_potential": {"lattice_angstrom": [[8.004, 0.0, 0.0], [0.0, 8.004, 0.0], [-1.062, -2.592, 42.31]], "species": ["Ga", "Ga", "Ga", "Ga", "Ga", "Ga", "Ga", "Ga", "Cu", "Cu", "Cu", "Cu", "Cu", "Cu", "Cu", "Cu", "Ga", "Ga", "Ga", "Ga", "Ga", "Ga", "Ga", "Ga", "In", "In", "In", "In", "P", "P", "P", "P", "Ga", "Ga", "Ga", "Ga", "P", "P", "P", "P", "In", "In", "In", "In", "P", "P", "P", "P", "Ga", "Ga", "Ga", "Ga", "P", "P", "P", "P", "In", "In", "In", "In", "P", "P", "P", "P", "Ga", "Ga", "Ga", "Ga", "P", "P", "P", "P", "In", "In", "In", "In", "P", "P", "P", "P", "Ga", "Ga", "Ga", "Ga", "P", "P", "P", "P", "In", "In", "In", "In", "Ga", "Ga", "Ga", "Ga", "Ga", "Ga", "Ga", "Ga", "Cu", "Cu", "Cu", "Cu", "Cu", "Cu", "Cu", "Cu", "Ga", "Ga", "Ga", "Ga", "Ga", "Ga", "Ga", "Ga", "Ga", "Ga", "Ga", "Ga", "Ga", "Ga", "Ga", "Ga", "Cu", "Cu", "Cu", "Cu", "Cu", "Cu", "Cu", "Cu", "Ga", "Ga", "Ga", "Ga", "Ga", "Ga", "Ga", "Ga"], "cartesian_positions_angstrom": [[0.938, 5.383, -15.515], [6.98, 3.405, -15.513], [6.978, 7.408, -15.513], [2.979, 3.41, -15.513], [4.943, 1.379, -15.514], [4.939, 5.38, -15.514], [2.976, 7.413, -15.512], [0.942, 1.381, -15.513], [6.913, 5.429, -13.916], [2.91, 5.437, -13.915], [2.918, 1.435, -13.913], [6.918, 1.427, -13.914], [0.993, 7.37, -13.9], [4.996, 7.366, -13.9], [0.997, 3.368, -13.9], [5.0, 3.361, -13.899], [4.907, 5.358, -12.309], [0.905, 5.361, -12.307], [0.908, 1.358, -12.306], [4.911, 1.353, -12.303], [2.961, 3.469, -12.173], [6.963, 3.466, -12.174], [6.962, 7.466, -12.172], [2.958, 7.47, -12.171], [2.04, 6.048, -9.948], [6.042, 6.046, -9.949], [2.038, 2.059, -9.948], [6.04, 2.06, -9.947], [0.022, 2.006, -8.348], [4.023, 2.006, -8.348], [4.025, 6.006, -8.348], [0.023, 6.006, -8.348], [0.002, 0.004, -7.02], [0.001, 4.006, -7.018], [4.004, 8.008, -7.02], [4.003, 4.006, -7.018], [6.004, -0.0, -5.724], [6.004, 4.002, -5.724], [2.003, 8.004, -5.724], [2.002, 4.002, -5.723], [6.003, 6.003, -4.164], [6.003, 2.001, -4.164], [2.001, 6.003, -4.164], [2.001, 2.001, -4.164], [8.004, 6.003, -2.616], [0.0, 2.001, -2.616], [4.002, 6.003, -2.616], [4.002, 2.001, -2.616], [0.0, 0.0, -1.308], [0.0, 4.002, -1.308], [4.002, 8.004, -1.308], [4.002, 4.002, -1.308], [6.003, 0.0, 0.0], [6.003, 4.002, 0.0], [2.001, 8.004, 0.0], [2.001, 4.002, 0.0], [6.003, 6.003, 1.549], [6.003, 2.001, 1.549], [2.001, 6.003, 1.549], [2.001, 2.001, 1.549], [8.004, 6.003, 3.098], [0.0, 2.001, 3.098], [4.002, 6.003, 3.098], [4.002, 2.001, 3.098], [0.0, 0.0, 4.406], [0.0, 4.002, 4.406], [4.002, 8.004, 4.406], [4.002, 4.002, 4.406], [6.003, -0.005, 5.712], [6.003, 3.997, 5.712], [2.002, 7.999, 5.711], [2.002, 3.997, 5.711], [1.999, 5.999, 7.257], [6.0, 1.997, 7.259], [1.999, 1.996, 7.257], [6.0, 5.999, 7.258], [-0.001, 5.99, 8.814], [8.003, 1.988, 8.814], [3.998, 5.991, 8.817], [3.998, 1.989, 8.817], [-0.0, 3.989, 10.111], [-0.0, 7.992, 10.111], [4.003, 7.992, 10.115], [4.002, 3.99, 10.115], [1.999, 4.022, 11.437], [1.999, 0.02, 11.437], [6.005, 4.021, 11.438], [6.005, 0.019, 11.438], [1.998, 2.049, 13.042], [6.027, 2.047, 13.04], [6.027, 6.049, 13.04], [1.997, 6.051, 13.042], [3.893, 6.816, 15.16], [3.893, 2.814, 15.161], [7.897, 6.819, 15.168], [7.896, 2.817, 15.168], [5.856, 4.768, 15.412], [5.856, 0.766, 15.412], [1.862, 0.764, 15.415], [1.864, 4.766, 15.415], [7.861, 4.885, 16.95], [7.859, 0.883, 16.951], [3.858, 0.883, 16.956], [3.86, 4.885, 16.957], [5.874, 2.787, 16.989], [5.875, 6.789, 16.989], [1.871, 2.784, 16.991], [1.873, 6.786, 16.991], [7.867, 6.865, 18.58], [5.862, 4.822, 18.578], [5.861, 0.82, 18.578], [1.857, 4.82, 18.579], [1.856, 0.818, 18.579], [7.866, 2.863, 18.58], [3.865, 2.864, 18.58], [3.866, 6.866, 18.58], [5.882, 4.815, 21.068], [3.88, 2.814, 21.069], [5.882, 0.813, 21.068], [3.88, 6.816, 21.069], [1.88, 4.815, 21.068], [7.882, 2.814, 21.069], [1.88, 0.813, 21.068], [7.882, 6.816, 21.069], [3.878, 4.82, 22.688], [1.877, 2.819, 22.687], [3.878, 0.818, 22.688], [1.876, 6.82, 22.687], [7.88, 4.82, 22.688], [5.878, 2.819, 22.687], [7.88, 0.818, 22.688], [5.878, 6.821, 22.687], [5.875, 4.822, 24.309], [3.874, 2.823, 24.307], [5.875, 0.82, 24.309], [3.873, 6.825, 24.307], [1.873, 4.822, 24.309], [7.876, 2.823, 24.307], [1.873, 0.82, 24.309], [7.875, 6.825, 24.308]]}, "structure_relaxed_in_r2scan": {"lattice_angstrom": [[8.004, 0.0, 0.0], [0.0, 8.004, 0.0], [-1.068, -2.582, 42.409]], "species": ["Ga", "Ga", "Ga", "Ga", "Ga", "Ga", "Ga", "Ga", "Cu", "Cu", "Cu", "Cu", "Cu", "Cu", "Cu", "Cu", "Ga", "Ga", "Ga", "Ga", "Ga", "Ga", "Ga", "Ga", "In", "In", "In", "In", "P", "P", "P", "P", "Ga", "Ga", "Ga", "Ga", "P", "P", "P", "P", "In", "In", "In", "In", "P", "P", "P", "P", "Ga", "Ga", "Ga", "Ga", "P", "P", "P", "P", "In", "In", "In", "In", "P", "P", "P", "P", "Ga", "Ga", "Ga", "Ga", "P", "P", "P", "P", "In", "In", "In", "In", "P", "P", "P", "P", "Ga", "Ga", "Ga", "Ga", "P", "P", "P", "P", "In", "In", "In", "In", "Ga", "Ga", "Ga", "Ga", "Ga", "Ga", "Ga", "Ga", "Cu", "Cu", "Cu", "Cu", "Cu", "Cu", "Cu", "Cu", "Ga", "Ga", "Ga", "Ga", "Ga", "Ga", "Ga", "Ga", "Ga", "Ga", "Ga", "Ga", "Ga", "Ga", "Ga", "Ga", "Cu", "Cu", "Cu", "Cu", "Cu", "Cu", "Cu", "Cu", "Ga", "Ga", "Ga", "Ga", "Ga", "Ga", "Ga", "Ga"], "cartesian_positions_angstrom": [[0.928, 5.38, -15.555], [6.991, 3.409, -15.564], [6.989, 7.412, -15.564], [2.989, 3.413, -15.564], [4.932, 1.374, -15.554], [4.93, 5.376, -15.554], [2.988, 7.416, -15.564], [0.931, 1.378, -15.554], [6.903, 5.426, -13.95], [2.901, 5.433, -13.949], [2.905, 1.432, -13.948], [6.906, 1.425, -13.949], [1.005, 7.368, -13.93], [5.006, 7.362, -13.929], [1.008, 3.366, -13.93], [5.009, 3.359, -13.929], [4.9, 5.358, -12.312], [0.898, 5.362, -12.312], [0.9, 1.36, -12.312], [4.903, 1.355, -12.31], [2.949, 3.46, -12.191], [6.953, 3.456, -12.192], [6.952, 7.457, -12.192], [2.948, 7.461, -12.191], [2.04, 6.063, -9.938], [6.042, 6.061, -9.939], [2.039, 2.065, -9.938], [6.041, 2.063, -9.938], [0.024, 2.001, -8.335], [4.026, 2.001, -8.334], [4.027, 6.002, -8.335], [0.024, 6.002, -8.335], [0.002, -0.002, -7.017], [0.002, 4.0, -7.017], [4.004, 8.003, -7.017], [4.004, 4.001, -7.017], [6.005, 0.0, -5.713], [6.005, 4.003, -5.713], [2.003, 8.004, -5.713], [2.003, 4.003, -5.713], [6.003, 6.003, -4.164], [6.003, 2.001, -4.164], [2.001, 6.003, -4.164], [2.001, 2.001, -4.164], [8.004, 6.003, -2.616], [0.0, 2.001, -2.616], [4.002, 6.003, -2.616], [4.002, 2.001, -2.616], [0.0, 0.0, -1.308], [0.0, 4.002, -1.308], [4.002, 8.004, -1.308], [4.002, 4.002, -1.308], [6.003, 0.0, 0.0], [6.003, 4.002, 0.0], [2.001, 8.004, 0.0], [2.001, 4.002, 0.0], [6.003, 6.003, 1.549], [6.003, 2.001, 1.549], [2.001, 6.003, 1.549], [2.001, 2.001, 1.549], [8.004, 6.003, 3.098], [0.0, 2.001, 3.098], [4.002, 6.003, 3.098], [4.002, 2.001, 3.098], [0.0, 0.0, 4.406], [0.0, 4.002, 4.406], [4.002, 8.004, 4.406], [4.002, 4.002, 4.406], [6.002, -0.005, 5.711], [6.002, 3.997, 5.711], [2.0, 7.999, 5.712], [2.0, 3.997, 5.712], [1.999, 5.997, 7.261], [6.001, 1.995, 7.26], [1.999, 1.995, 7.261], [6.001, 5.997, 7.26], [-0.003, 5.992, 8.806], [8.001, 1.99, 8.806], [4.001, 5.993, 8.807], [4.001, 1.991, 8.807], [-0.004, 3.99, 10.11], [-0.004, 7.991, 10.11], [3.996, 7.992, 10.11], [3.996, 3.99, 10.11], [1.995, 4.032, 11.424], [1.995, 0.03, 11.424], [5.998, 4.031, 11.422], [5.998, 0.029, 11.422], [2.03, 2.058, 13.03], [6.032, 2.057, 13.028], [6.032, 6.059, 13.028], [2.03, 6.06, 13.03], [3.897, 6.796, 15.157], [3.897, 2.794, 15.157], [7.899, 6.796, 15.157], [7.899, 2.794, 15.157], [5.861, 4.752, 15.398], [5.86, 0.749, 15.397], [1.86, 0.748, 15.398], [1.86, 4.75, 15.398], [7.861, 4.902, 16.96], [7.86, 0.9, 16.96], [3.859, 0.901, 16.962], [3.86, 4.903, 16.962], [5.882, 2.777, 17.005], [5.883, 6.78, 17.006], [1.877, 2.776, 17.006], [1.878, 6.778, 17.006], [7.875, 6.881, 18.608], [5.864, 4.813, 18.591], [5.864, 0.811, 18.591], [1.862, 4.812, 18.591], [1.862, 0.81, 18.591], [7.875, 2.879, 18.608], [3.873, 2.88, 18.607], [3.874, 6.882, 18.607], [5.879, 4.824, 21.085], [3.877, 2.812, 21.083], [5.878, 0.822, 21.085], [3.876, 6.814, 21.083], [1.876, 4.823, 21.085], [7.879, 2.81, 21.084], [1.876, 0.821, 21.085], [7.878, 6.812, 21.084], [3.873, 4.819, 22.72], [1.88, 2.825, 22.72], [3.872, 0.817, 22.72], [1.879, 6.827, 22.72], [7.875, 4.817, 22.72], [5.881, 2.826, 22.719], [7.874, 0.815, 22.72], [5.88, 6.828, 22.72], [5.869, 4.823, 24.36], [3.88, 2.824, 24.358], [5.868, 0.821, 24.36], [3.879, 6.826, 24.358], [1.867, 4.822, 24.36], [7.882, 2.823, 24.357], [1.866, 0.82, 24.36], [7.881, 6.825, 24.358]]}}, {"contact_face": "(001)", "contact_strains_percent": [0.5, 0.5], "area_angstrom2": 80.1, "formula": "Cu30Ga78In27P40", "electron_barrier_eV": 0.86, "hole_barrier_eV": 0.88, "interface_energy_J_per_m2": 0.66, "k_mesh": [4, 4, 1], "largest_force_eV_per_angstrom": 0.079, "relaxation_settled": true, "thickest_mixed_layer_angstrom": 0.0, "contact_atoms": 88, "contact_atoms_over_3.6_angstrom_from_the_semiconductors": 60, "structure_from_the_learned_potential": {"lattice_angstrom": [[4.002, 8.004, 0.0], [-8.004, 4.002, 0.0], [3.258, 0.96, 42.467]], "species": ["Ga", "Ga", "Ga", "Ga", "Ga", "Ga", "Ga", "Ga", "Ga", "Ga", "Cu", "Cu", "Cu", "Cu", "Cu", "Cu", "Cu", "Cu", "Cu", "Cu", "Ga", "Ga", "Ga", "Ga", "Ga", "Ga", "Ga", "Ga", "Ga", "In", "In", "In", "In", "In", "In", "P", "P", "P", "P", "P", "Ga", "Ga", "Ga", "Ga", "Ga", "P", "P", "P", "P", "P", "In", "In", "In", "In", "In", "P", "P", "P", "P", "P", "Ga", "Ga", "Ga", "Ga", "Ga", "P", "P", "P", "P", "P", "In", "In", "In", "In", "In", "P", "P", "P", "P", "P", "Ga", "Ga", "Ga", "Ga", "Ga", "P", "P", "P", "P", "P", "In", "In", "In", "In", "In", "P", "P", "P", "P", "P", "Ga", "Ga", "Ga", "Ga", "Ga", "P", "P", "P", "P", "P", "In", "In", "In", "In", "In", "In", "Ga", "Ga", "Ga", "Ga", "Ga", "Ga", "Ga", "Ga", "Ga", "Cu", "Cu", "Cu", "Cu", "Cu", "Cu", "Cu", "Cu", "Cu", "Cu", "Ga", "Ga", "Ga", "Ga", "Ga", "Ga", "Ga", "Ga", "Ga", "Ga", "Ga", "Ga", "Ga", "Ga", "Ga", "Ga", "Ga", "Ga", "Ga", "Ga", "Cu", "Cu", "Cu", "Cu", "Cu", "Cu", "Cu", "Cu", "Cu", "Cu", "Ga", "Ga", "Ga", "Ga", "Ga", "Ga", "Ga", "Ga", "Ga", "Ga"], "cartesian_positions_angstrom": [[3.067, 7.482, -15.598], [-2.596, 8.314, -15.593], [-3.416, 2.678, -15.595], [-6.201, 3.075, -15.59], [0.2, 7.88, -15.571], [-0.523, 2.293, -15.575], [-5.749, 5.893, -15.582], [-3.012, 5.5, -15.568], [-0.162, 5.102, -15.554], [-5.334, 8.716, -15.57], [-2.162, 1.076, -14.075], [-1.806, 3.882, -14.065], [-1.426, 6.718, -13.996], [1.473, 6.299, -13.988], [1.097, 3.518, -13.99], [-1.026, 9.527, -13.957], [-4.629, 4.253, -13.946], [-7.338, 4.652, -13.937], [-4.154, 7.145, -13.903], [-3.755, 9.903, -13.876], [-0.611, 2.289, -12.418], [0.242, 7.939, -12.371], [-5.773, 5.92, -12.369], [-3.003, 5.418, -12.345], [-3.342, 2.669, -12.335], [2.994, 7.558, -12.291], [-2.512, 8.27, -12.217], [-5.334, 8.697, -12.184], [-6.162, 3.147, -12.178], [-0.179, 5.036, -12.021], [-2.027, 1.564, -10.069], [-2.057, 6.434, -9.948], [2.081, 6.271, -9.934], [-2.019, 9.792, -9.852], [-6.001, 5.912, -9.797], [0.0, 6.081, -8.405], [-0.069, 1.977, -8.375], [0.045, 9.96, -8.374], [-3.981, 6.024, -8.296], [-4.002, 10.007, -8.279], [-3.967, 3.972, -7.047], [-4.035, 8.014, -6.97], [0.026, 0.014, -6.995], [-0.023, 4.034, -7.097], [0.01, 8.01, -7.001], [-5.967, 4.002, -5.725], [1.952, 4.003, -5.726], [2.015, 8.004, -5.708], [-1.984, 4.001, -5.736], [-2.002, 8.002, -5.711], [-2.001, 10.005, -4.164], [-6.003, 6.003, -4.164], [2.001, 6.003, -4.164], [-2.001, 2.001, -4.164], [-2.001, 6.003, -4.164], [0.0, 10.005, -2.616], [-4.002, 6.003, -2.616], [-4.002, 10.005, -2.616], [0.0, 2.001, -2.616], [0.0, 6.003, -2.616], [-4.002, 4.002, -1.308], [-4.002, 8.004, -1.308], [0.0, 0.0, -1.308], [0.0, 4.002, -1.308], [0.0, 8.004, -1.308], [-6.003, 4.002, 0.0], [2.001, 4.002, 0.0], [2.001, 8.004, 0.0], [-2.001, 4.002, 0.0], [-2.001, 8.004, 0.0], [-2.001, 10.005, 1.549], [-6.003, 6.003, 1.549], [2.001, 6.003, 1.549], [-2.001, 2.001, 1.549], [-2.001, 6.003, 1.549], [0.0, 10.005, 3.098], [-4.002, 6.003, 3.098], [-4.002, 10.005, 3.098], [0.0, 2.001, 3.098], [0.0, 6.003, 3.098], [-4.002, 4.002, 4.406], [-4.002, 8.004, 4.406], [0.0, 0.0, 4.406], [0.0, 4.002, 4.406], [0.0, 8.004, 4.406], [-6.003, 3.99, 5.71], [2.005, 3.99, 5.714], [2.0, 8.0, 5.714], [-2.002, 4.003, 5.71], [-2.0, 8.0, 5.717], [-2.007, 2.004, 7.254], [2.002, 5.995, 7.255], [-6.0, 5.988, 7.259], [-2.007, 5.999, 7.265], [-2.004, 10.001, 7.268], [-0.003, 1.976, 8.799], [-0.0, 5.998, 8.804], [-4.002, 2.04, 8.824], [-4.007, 9.964, 8.823], [-4.007, 5.974, 8.835], [0.009, 8.03, 10.07], [0.004, 3.981, 10.088], [-4.0, 11.974, 10.095], [-4.036, 7.959, 10.14], [-3.98, 4.013, 10.197], [-1.984, 7.965, 11.388], [1.996, 7.99, 11.388], [1.955, 3.936, 11.458], [-6.039, 4.053, 11.476], [-1.926, 3.978, 11.488], [-2.121, 9.982, 12.896], [1.769, 5.992, 12.94], [-1.584, 6.03, 13.027], [-1.732, 1.911, 13.053], [-6.47, 6.017, 13.165], [-2.998, 4.068, 15.105], [-4.872, 10.065, 15.269], [0.686, 9.226, 15.303], [0.248, 6.408, 15.311], [-0.474, 0.876, 15.407], [-2.61, 6.893, 15.426], [-5.354, 7.237, 15.436], [-0.097, 3.644, 15.449], [-2.095, 9.664, 15.461], [-5.746, 4.504, 15.503], [1.87, 7.64, 16.985], [-0.89, 8.038, 16.995], [-3.774, 8.519, 17.028], [1.495, 4.916, 17.042], [-3.361, 11.22, 17.044], [-1.322, 5.313, 17.079], [-4.517, 2.801, 17.091], [-1.724, 2.429, 17.093], [-4.147, 5.704, 17.154], [-6.959, 6.07, 17.164], [-2.93, 4.057, 18.65], [-2.529, 6.902, 18.663], [0.685, 9.226, 18.663], [-5.737, 4.424, 18.667], [-2.132, 9.634, 18.681], [-4.951, 10.086, 18.683], [-0.15, 3.7, 18.672], [0.279, 6.48, 18.686], [-5.351, 7.312, 18.689], [-0.543, 0.824, 18.691], [-0.521, 0.851, 21.17], [-4.92, 10.059, 21.17], [-5.323, 7.259, 21.172], [-5.731, 4.452, 21.159], [0.681, 9.256, 21.157], [0.284, 6.462, 21.168], [-0.118, 3.658, 21.153], [-2.124, 9.659, 21.17], [-2.522, 6.86, 21.157], [-2.924, 4.055, 21.142], [1.883, 7.661, 22.789], [1.48, 4.862, 22.784], [-6.932, 6.061, 22.781], [-3.331, 11.264, 22.792], [-0.923, 8.06, 22.78], [-1.323, 5.257, 22.768], [-1.724, 2.461, 22.774], [-3.726, 8.462, 22.788], [-4.125, 5.655, 22.771], [-4.525, 2.862, 22.776], [-0.529, 0.862, 24.414], [-4.928, 10.06, 24.421], [-5.325, 7.255, 24.401], [-5.726, 4.461, 24.391], [0.672, 9.264, 24.392], [0.272, 6.459, 24.405], [-0.126, 3.662, 24.39], [-2.124, 9.661, 24.405], [-2.525, 6.856, 24.394], [-2.925, 4.061, 24.391]]}, "structure_relaxed_in_r2scan": {"lattice_angstrom": [[4.002, 8.004, 0.0], [-8.004, 4.002, 0.0], [3.238, 0.973, 42.495]], "species": ["Ga", "Ga", "Ga", "Ga", "Ga", "Ga", "Ga", "Ga", "Ga", "Ga", "Cu", "Cu", "Cu", "Cu", "Cu", "Cu", "Cu", "Cu", "Cu", "Cu", "Ga", "Ga", "Ga", "Ga", "Ga", "Ga", "Ga", "Ga", "Ga", "In", "In", "In", "In", "In", "In", "P", "P", "P", "P", "P", "Ga", "Ga", "Ga", "Ga", "Ga", "P", "P", "P", "P", "P", "In", "In", "In", "In", "In", "P", "P", "P", "P", "P", "Ga", "Ga", "Ga", "Ga", "Ga", "P", "P", "P", "P", "P", "In", "In", "In", "In", "In", "P", "P", "P", "P", "P", "Ga", "Ga", "Ga", "Ga", "Ga", "P", "P", "P", "P", "P", "In", "In", "In", "In", "In", "P", "P", "P", "P", "P", "Ga", "Ga", "Ga", "Ga", "Ga", "P", "P", "P", "P", "P", "In", "In", "In", "In", "In", "In", "Ga", "Ga", "Ga", "Ga", "Ga", "Ga", "Ga", "Ga", "Ga", "Cu", "Cu", "Cu", "Cu", "Cu", "Cu", "Cu", "Cu", "Cu", "Cu", "Ga", "Ga", "Ga", "Ga", "Ga", "Ga", "Ga", "Ga", "Ga", "Ga", "Ga", "Ga", "Ga", "Ga", "Ga", "Ga", "Ga", "Ga", "Ga", "Ga", "Cu", "Cu", "Cu", "Cu", "Cu", "Cu", "Cu", "Cu", "Cu", "Cu", "Ga", "Ga", "Ga", "Ga", "Ga", "Ga", "Ga", "Ga", "Ga", "Ga"], "cartesian_positions_angstrom": [[3.071, 7.508, -15.62], [-2.596, 8.294, -15.625], [-3.417, 2.663, -15.622], [-6.204, 3.075, -15.63], [0.202, 7.877, -15.576], [-0.521, 2.311, -15.588], [-5.741, 5.906, -15.624], [-3.002, 5.467, -15.614], [-0.15, 5.096, -15.574], [-5.306, 8.721, -15.602], [-2.167, 1.071, -14.086], [-1.814, 3.878, -14.073], [-1.437, 6.702, -14.036], [1.503, 6.288, -14.034], [1.132, 3.512, -14.027], [-1.037, 9.512, -14.001], [-4.632, 4.254, -14.017], [-7.32, 4.671, -14.006], [-4.14, 7.098, -13.974], [-3.74, 9.907, -13.932], [-0.608, 2.264, -12.432], [0.249, 7.92, -12.364], [-5.76, 5.9, -12.383], [-3.001, 5.426, -12.363], [-3.358, 2.678, -12.337], [2.997, 7.546, -12.274], [-2.508, 8.245, -12.198], [-5.287, 8.66, -12.23], [-6.173, 3.141, -12.237], [-0.151, 5.021, -12.051], [-2.029, 1.708, -10.039], [-2.059, 6.31, -9.934], [2.048, 6.148, -9.944], [-2.029, 9.88, -9.865], [-5.998, 6.011, -9.802], [-0.01, 6.07, -8.37], [-0.064, 1.99, -8.353], [0.023, 9.96, -8.351], [-3.987, 6.028, -8.276], [-4.015, 10.005, -8.279], [-3.982, 3.975, -7.032], [-4.035, 8.018, -6.964], [0.02, 0.012, -6.998], [-0.029, 4.032, -7.068], [0.002, 8.008, -6.991], [-5.979, 4.002, -5.718], [1.954, 4.006, -5.717], [2.011, 8.006, -5.704], [-1.997, 4.002, -5.726], [-2.008, 8.006, -5.701], [-2.001, 10.005, -4.164], [-6.003, 6.003, -4.164], [2.001, 6.003, -4.164], [-2.001, 2.001, -4.164], [-2.001, 6.003, -4.164], [0.0, 10.005, -2.616], [-4.002, 6.003, -2.616], [-4.002, 10.005, -2.616], [0.0, 2.001, -2.616], [0.0, 6.003, -2.616], [-4.002, 4.002, -1.308], [-4.002, 8.004, -1.308], [0.0, 0.0, -1.308], [0.0, 4.002, -1.308], [0.0, 8.004, -1.308], [-6.003, 4.002, 0.0], [2.001, 4.002, 0.0], [2.001, 8.004, 0.0], [-2.001, 4.002, 0.0], [-2.001, 8.004, 0.0], [-2.001, 10.005, 1.549], [-6.003, 6.003, 1.549], [2.001, 6.003, 1.549], [-2.001, 2.001, 1.549], [-2.001, 6.003, 1.549], [0.0, 10.005, 3.098], [-4.002, 6.003, 3.098], [-4.002, 10.005, 3.098], [0.0, 2.001, 3.098], [0.0, 6.003, 3.098], [-4.002, 4.002, 4.406], [-4.002, 8.004, 4.406], [0.0, 0.0, 4.406], [0.0, 4.002, 4.406], [0.0, 8.004, 4.406], [-6.004, 3.994, 5.709], [2.003, 3.99, 5.71], [2.0, 8.003, 5.71], [-2.001, 4.006, 5.708], [-2.0, 8.005, 5.712], [-2.0, 2.005, 7.251], [2.005, 5.995, 7.248], [-5.999, 5.988, 7.259], [-2.005, 6.004, 7.258], [-1.998, 10.003, 7.266], [0.0, 1.981, 8.794], [0.004, 6.001, 8.787], [-3.994, 2.042, 8.812], [-4.004, 9.972, 8.809], [-4.003, 5.986, 8.822], [0.014, 8.026, 10.054], [-0.002, 3.991, 10.08], [-3.996, 11.976, 10.09], [-4.031, 7.974, 10.122], [-3.976, 4.019, 10.168], [-1.978, 7.977, 11.362], [1.998, 8.003, 11.373], [1.953, 3.962, 11.434], [-6.022, 4.049, 11.449], [-1.938, 3.988, 11.468], [-2.01, 9.982, 12.898], [1.873, 6.01, 12.948], [-1.695, 6.044, 13.012], [-1.831, 1.93, 13.052], [-6.317, 6.018, 13.13], [-3.01, 4.051, 15.132], [-4.869, 10.091, 15.324], [0.648, 9.185, 15.317], [0.229, 6.416, 15.28], [-0.481, 0.883, 15.373], [-2.6, 6.893, 15.447], [-5.34, 7.254, 15.435], [-0.108, 3.642, 15.444], [-2.106, 9.664, 15.473], [-5.762, 4.5, 15.505], [1.878, 7.629, 17.034], [-0.922, 8.028, 17.056], [-3.765, 8.526, 17.09], [1.494, 4.927, 17.072], [-3.341, 11.209, 17.104], [-1.317, 5.328, 17.109], [-4.502, 2.763, 17.124], [-1.733, 2.399, 17.123], [-4.148, 5.71, 17.159], [-6.956, 6.064, 17.167], [-2.927, 4.051, 18.659], [-2.554, 6.894, 18.689], [0.701, 9.198, 18.693], [-5.711, 4.421, 18.675], [-2.113, 9.63, 18.711], [-4.944, 10.09, 18.714], [-0.147, 3.7, 18.658], [0.27, 6.482, 18.708], [-5.36, 7.311, 18.702], [-0.515, 0.822, 18.704], [-0.528, 0.86, 21.173], [-4.92, 10.059, 21.192], [-5.317, 7.258, 21.168], [-5.738, 4.459, 21.165], [0.676, 9.263, 21.187], [0.29, 6.455, 21.179], [-0.116, 3.652, 21.143], [-2.132, 9.658, 21.195], [-2.519, 6.856, 21.178], [-2.933, 4.055, 21.149], [1.896, 7.664, 22.804], [1.486, 4.846, 22.794], [-6.932, 6.065, 22.788], [-3.335, 11.275, 22.8], [-0.926, 8.058, 22.788], [-1.315, 5.246, 22.761], [-1.711, 2.469, 22.781], [-3.733, 8.444, 22.804], [-4.136, 5.654, 22.775], [-4.536, 2.872, 22.781], [-0.524, 0.865, 24.426], [-4.922, 10.053, 24.427], [-5.33, 7.247, 24.419], [-5.733, 4.457, 24.409], [0.677, 9.269, 24.392], [0.28, 6.467, 24.39], [-0.122, 3.671, 24.401], [-2.128, 9.665, 24.398], [-2.522, 6.846, 24.39], [-2.919, 4.059, 24.386]]}}], "notes_on_the_results": {"notes": ["along (001) this ordered alloy is a stack of pure planes, and the search tried only three of each face's four endings, so which parent compound's layer meets the contact, and a surplus of up to a plane, may come from that limit or from only a slight preference"]}, "run_times": ["structure search with the learned potential PET-MAD, 4 runs (124 to 175 atoms): 492 to 1,287 s each on 16 vCPUs (AMD EPYC, Intel Xeon).", "r²SCAN relaxation in our DFT code, 3 runs (124 to 175 atoms): 153 to 235 s each on 16 vCPUs (AMD EPYC, Intel Xeon).", "r²SCAN single point in our DFT code (124 atoms): 772 s on 16 vCPUs (AMD EPYC).", "r²SCAN single point in our DFT code (140 atoms): 244 s on 16 vCPUs (AMD EPYC).", "r²SCAN single point in our DFT code (175 atoms): 205 s on 60 vCPUs (AMD EPYC)."]}